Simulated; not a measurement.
{"formula": "Ca2PbGeCl8", "space_group": "P2/m", "property": "refractive index and optical absorption", "method": {"name": "r²SCAN+rVV10 by independent particles, moved to HSE06's gap, without excitons, local fields, phonons or spin–orbit coupling", "program": "dft", "known_error": "In our tests on 54 crystals with direct gaps over 1.2 eV, it missed the refractive index measured below the gap by 3% on average, while Abbe numbers were about a quarter too high, and absorption near the edge was often only half the measured."}, "notes": ["If p, d or f levels of Pb form a band edge, spin–orbit coupling mixes them, which can brighten a weak or forbidden transition, though not one that parity forbids, and can shrink the spread between polarisations.", "The onsets share the error of HSE06's gap. In our tests on ten halides of Tl or Pb, HSE06 without spin–orbit coupling missed the measured gap by 0.3 eV on average, either way.", "In our tests on five halides of Tl or Pb, HSE06's gap with the coupling was 0.4 to 1.0 eV narrower than the measured one.", "Coordinates of k are in the reciprocal axes of the conventional cell.", "The remaining notes are on the crystal's structure and ground state.", "Without spin–orbit coupling, the gap in r²SCAN+rVV10 of a halide of Tl or Pb is typically about 10% too narrow.", "With spin–orbit coupling a gap in r²SCAN+rVV10 is usually too narrow, so it needn't be nearer the real one than the gap without."], "caution": "Some of these results are doubtful; see the notes after them.", "values": {"refractive_index_at_long_wavelengths": 1.9, "electronic_permittivity": 3.63, "refractive_index_at_589_nm": 1.96, "refractive_index_at_589_nm_by_polarisation": {"at 44° from a": 1.93, "at 44° from c": 1.96, "along b": 1.98}, "birefringence_at_long_wavelengths": 0.047, "birefringence_at_589_nm": 0.05, "abbe_number": 23, "onset_of_direct_absorption_at_1_per_μm_eV": 4.47, "onset_above_band_gap_eV": 0.33, "onset_of_direct_absorption_at_10_per_μm_eV": 4.81, "direct_absorption_at_589_nm_per_μm": 0, "efficiency_of_an_ideal_solar_cell_0.5_μm_thick_by_direct_absorption_percent": 0.0}, "structure": {"cell": {"a": 6.202, "b": 8.291, "c": 6.491, "beta": 90.1}, "sites": [["Ca", "2i", 0, 0.2566, 0], ["Pb", "1g", 0.5, 0, 0.5], ["Ge", "1h", 0.5, 0.5, 0.5], ["Cl", "2m", 0.236, 0, 0.1386], ["Cl", "2n", 0.2462, 0.5, 0.1617], ["Cl", "4o", 0.2524, 0.2675, 0.6558]], "relaxed_in": "r²SCAN+rVV10", "starting_structure": "a calculated one from the Alexandria database"}, "ground_state": {"method": "r²SCAN+rVV10", "program": "dft", "energy_above_hull_meV_per_atom": 56, "magnetic_order": "none"}, "notes_on_the_results": {"notes": ["Every transition is moved up by 0.63 eV, which makes the least direct gap 4.14 eV, as in HSE06. That is also its band gap.", "The transition across r²SCAN+rVV10's least direct gap, at the zone-boundary point k = (0.5, 0, 0), is weak: its Kane energy 2|p|²/m is 0.16 eV, as a mean over polarisations. The first transition at that point whose mean Kane energy is 1 eV or more lies 0.49 eV higher.", "Direct absorption that is under 1 per μm, but can still matter in a thick piece, begins at the least direct gap of 4.14 eV.", "Some polarisation reaches 1 per μm at 4.27 eV, and at 5.00 eV all of them do, a spread of 0.72 eV. The first polarisation lies at 33° from a and the last along b, 90° apart.", "Up to 11 eV, the mean ε₂, smoothed by 0.1 eV, has peaks of 3.6 at 5.4 eV, 5.8 at 7.3 eV and 3.0 at 10.4 eV.", "Spin–orbit coupling, which is left out, narrows the least direct gap by 0.38 eV, and may move the onsets by as much."]}, "run_times": {"this_property": ["HSE06 single point with band energies (12 atoms, 3×3×3 k-mesh, bands at 7 k-points): 23 s on 16 vCPUs (Intel Xeon).", "r²SCAN+rVV10 single point with independent-particle optics (12 atoms, 60 k-points, 122 bands, k·p interpolation between the k-points): 1.9 min on 4 vCPUs (Intel Xeon).", "r²SCAN+rVV10 single point with independent-particle optics (12 atoms, 60 k-points, 1 k-point for the optics, 40 empty bands): 59 s on 4 vCPUs (Intel Xeon).", "Together these used 18 vCPU-minutes."]}}